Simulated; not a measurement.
{"formula": "MnIn(BO3)2", "space_group": "P-1", "property": "magnetocrystalline anisotropy and orbital moments", "method": {"name": "r²SCAN with spin–orbit coupling, in the projected form, by second variation", "program": "dft", "known_error": "Our tests hardly cover such a crystal, and so don't give its error. r²SCAN has no unique form for spins that can tilt. On 60 random magnets with small cells, in the DFT code but with older PAW data and coarser k-meshes, the spin–orbit part in its multicollinear form, which we trust less, differed from the projected form's by a median of 21%, and had the other sign for 6. In the projected form, second variation came within 10% of self-consistent runs for 56 of the 58 of those that had both."}, "notes": ["None of the insulators with first-row d³ or high-spin d⁵ ions that we set against measurement had a measured anisotropy over 0.3 meV per magnetic atom. Where the calculated one was larger, PBE and r²SCAN have differed by as much as a factor of two or three.", "The anisotropy is for 0 K, and includes the dipolar energy. We haven't tested the orbital moments against measurements.", "An element's sites are numbered as they come in the structure.", "The remaining notes are on the crystal's structure and ground state.", "In our tests on oxides, the gap in r²SCAN with a U missed measured ones by 0.5 eV on average, and was about as often too wide as too narrow.", "r²SCAN+U can choose the wrong magnetic order, or give one to a crystal that really has none."], "caution": "Some of these results are doubtful; see the notes after them.", "values": {"anisotropy_constant_MJ_per_m3": 1.1, "anisotropy_energy_meV_per_magnetic_atom": 0.67, "easy_axis": "[1 −0.96 −0.47]", "direction_is_clear_of_the_known_error": null, "orbital_moments_μB": {"spins along [1 −0.96 −0.47]": {"Mn": -0.023}, "spins along [1 0.40 0.55]": {"Mn": -0.003}}}, "structure": {"cell": {"a": 4.661, "b": 4.73, "c": 5.626, "alpha": 89.87, "beta": 66.55, "gamma": 62.04}, "sites": [["Mn", "1a", 0, 0, 0], ["In", "1g", 0, 0.5, 0.5], ["B", "2i", 0.4956, 0.7575, 0.2366], ["O", "2i", 0.2042, 0.0363, 0.2335], ["O", "2i", 0.2166, 0.2231, 0.7641], ["O", "2i", 0.4985, 0.4699, 0.2517]], "relaxed_in": "r²SCAN+U (U = 1.7 eV on Mn)", "starting_structure": "a calculated one from the Alexandria database"}, "ground_state": {"method": "r²SCAN+U", "program": "dft", "energy_above_hull_meV_per_atom": 10, "magnetic_order": "antiferromagnetic"}, "notes_on_the_results": {"notes": ["In the calculated order, spins are parallel out to 4.66 Å, and opposed in all of the Mn–Mn pairs at 4.73 Å and in all at 4.84 Å. The real crystal's pattern can be another.", "These values may be far off, even in sign, since it is an insulator whose Mn has 4 of one spin's d orbitals, and none of the other's, over 80% full.", "Spin–orbit coupling is added to the collinear state by second variation. In r²SCAN the spin moments within atomic spheres are Mn ±3.35, O3 ±0.04 μB. This calculation leaves out the U, so its moments and gap differ from the ground state's. Without spin–orbit coupling, and on a rough k-mesh, the gap is about 1.3 eV.", "The easiest direction comes out as [1 −0.96 −0.47]. Spins along [1 0.40 0.55] cost 0.67 meV per magnetic atom more, and along [−0.46 −0.68 1], the hardest, 0.69. The barrier between the first two is K = 1.10 MJ/m³.", "In meV per magnetic atom, the energy along [1 0.40 0.55] less that along [1 −0.96 −0.47] is made of +0.70 from spin–orbit coupling in second variation and −0.03 from the dipolar fields between the atoms (without a sample's shape). Half the change in each element's spin–orbit energy is Mn +0.73, In +0.00, B +0.00, O −0.02. That splits what two elements cause together equally between them, and would add up to the first part if second order were exact.", "Orbital moments are means over a site's atoms, projected on orthogonalised (Löwdin) atomic orbitals, in second variation, and positive where parallel to the atom's spin.", "The dipolar part is summed over the spin density of the run without spin–orbit coupling. It leaves out each atom's field on itself, taking an atom to be all the points that lie nearest to it. With touching spheres as the atoms, it would be −0.01 meV per magnetic atom, in place of −0.03.", "In its projected form, r²SCAN sees the spin density only along the direction that is being tested, so a tilt of the spins away from that direction has no exchange field.", "The finest k-mesh has 480 points, with a smearing of 0.05 eV. The directions are compared by their free energies at that smearing. The PAW data and the cutoff, of 594 eV, are the defaults of the DFT code."]}, "run_times": {"this_property": ["r²SCAN single point (20 atoms, 60 k-points, spin-polarised): 1.7 min on 4 vCPUs (Intel Xeon).", "NumPy and SciPy, dipolar sum over the spin density: 45 s on 4 vCPUs (Intel Xeon).", "r²SCAN single point with force-theorem magnetic anisotropy, continued from the converged state (20 atoms, 60 k-points, 480-point k-mesh for the non-self-consistent bands, spin-polarised): 31 min on 4 vCPUs (Intel Xeon).", "Together these used 2.2 vCPU-hours."]}}